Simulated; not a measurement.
{"formula": "NdMgNi4", "space_group": "F-43m", "property": "optical response and colour of a metal", "method": {"name": "r²SCAN", "program": "our DFT code", "known_error": "In our tests on 21 metals, its reflectance near 633 nm missed the measured one by 4 percentage points in the median, but by 19 to 28 in copper, TiN and AuAl₂, and in an earlier test by 38 in VN."}, "notes": ["The spectrum is that of independent particles, without local fields or spin–orbit coupling. The free electrons' damping isn't calculated, but taken as 0.1 eV. The transitions between bands are smeared by 0.1 eV, and their lifetimes, which would smooth peaks and dips, are left out.", "A reflectance is a flat surface's at normal incidence, and the colour is that of its mirror reflection in daylight. They and ε are means over polarisations. The film is free-standing and has that mean ε, and the sunlight is AM1.5G. The sphere is far smaller than the wavelength, and a value for a range is a mean over photon energy.", "These are the figures of the magnetic order that is given, and can change much with that order. The plasma energy and colour can be far off if the moments are false. The 4f electrons of Nd are held in the core, so every transition from or to them is missing.", "The lowest plasmon is taken as the first energy at which ε₁ rises through zero with an ε₂ under 2, or under 5 if that zero is sharp. The strongest peak of energy loss can lie far higher. Over 8 eV ε₁ often grazes zero, so the plasmon can be many eV wide, and another zero could have counted. Its energy hasn't been tested against measurement.", "The remaining notes are on the crystal's structure and ground state.", "Nd is calculated as trivalent, with its 4f electrons held in the core, so their moment and levels are left out. Its PAW file is pslibrary's, regenerated with an added f projector that was set by agreement with VASP."], "caution": "The crystal's structure or ground state is in some doubt; see the notes after the results.", "structure": {"cell": {"a": 7.031}, "sites": [["Nd", "4a", 0, 0, 0], ["Mg", "4c", 0.25, 0.25, 0.25], ["Ni", "16e", 0.6232, 0.6232, 0.6232]], "relaxed_in": "r²SCAN", "starting_structure": "a calculated one from the Materials Project"}, "values": {"unscreened_plasma_energy_of_free_electrons_eV": 3.33, "lowest_plasmon_eV": 10.81, "interband_onset_eV": null, "reflectance_percent": {"450 nm": 47, "550 nm": 55, "633 nm": 66, "650 nm": 66}, "permittivity_at_633_nm": {"ε1": -11, "ε2": 19}, "interband_ε2": {"0.5 eV": 66, "0.75 eV": 67, "1 eV": 52, "1.25 eV": 33, "1.5 eV": 30, "2 eV": 17, "3 eV": 11, "5 eV": 9.9}, "plasmonic_quality_−ε1/ε2_at_633_nm": 0.57, "colour_CIELAB": {"L*": 80, "a*": 3, "b*": 9, "C*": 9}, "sunlight_absorbed_by_an_opaque_piece_percent": 38, "daylight_through_a_10_nm_film_percent": 28, "absorption_of_a_small_sphere_in_water_um2_per_um3": {"400 to 700 nm": 19, "700 to 1350 nm": 4.3}, "mean_interband_ε2_from_800_to_2500_nm": 50}, "ground_state": {"method": "r²SCAN", "program": "our DFT code", "energy_above_hull_meV_per_atom": 0, "magnetic_order_without_4f_moments": "ferromagnetic", "kind_of_order_is_decided_in_this_method": false}, "notes_on_the_results": {"notes": ["The mean ε₁ first rises through zero at 0.40 eV, but with an ε₂ of 73 that is too damped to count as a plasmon. The lowest zero that is sharp, or has little loss, is the plasmon at 10.81 eV.", "Up to 8 eV, the mean ε₂ of the transitions between bands has local peaks of 69 at 0.6 eV and 12 at 4.4 eV. It is already over 1 at 0.3 eV, the lowest energy that is looked at, so no onset is given. A clear window, in which it stays under 1 just above the plasmon, is looked for only where the plasmon lies under 5 eV.", "The absorption of a small sphere of it in water has no strong, clear peak between 0.5 and 5 eV, but rises to 53 μm² per μm³ by 5 eV. The sphere's plasmon needs ε₁ near −3.5 and a small ε₂.", "The remaining notes are on the crystal's structure and ground state.", "The magnetic order is undecided, since the lowest states are too close to rank with confidence. DFT often gives a metal weak moments, outside its 4f shells, that the real one lacks, so this one's may not be real."]}, "run_times": {"this_property": ["Our DFT code, r²SCAN single point with independent-particle optics (6 atoms, 1,024 k-points, 53 empty bands, spin-polarised): 5.1 min on 4 vCPUs (AMD EPYC)."]}}